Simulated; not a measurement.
{"formula": "Ba2NbN3", "space_group": "C2/c", "property": "electronic permittivity and Born charges", "method": {"name": "HSE06 perturbation theory, with the ions held, on the structure from r²SCAN", "program": "dft", "known_error": "In our tests of HSE06 on 19 crystals without moments, the electronic permittivity was typically 2% from the measured one, and at worst 35% too low."}, "notes": ["Those differ slightly, which adds to the error of any difference between the runs, and can by itself fail a check.", "The indices and the reflectance, at normal incidence, hold well below the gap and above the vibrations, and the polarisability is by Clausius and Mossotti's relation. A single permittivity is a mean over directions, and the single index and the reflectance follow from the mean electronic permittivity. The principal indices are listed lowest first, and the birefringence is their spread.", "Tensors have x along a and y in the plane of a and b, and a Born tensor is that of the atom at its site's listed position, with a row for each direction of the field. An element's sites are numbered in the structure's order.", "The structure's stability wasn't tested in HSE06.", "The remaining notes are on the crystal's structure and ground state.", "The gap in r²SCAN is typically 20 to 30% too narrow, by our tests."], "caution": "Some of these results are doubtful; see the notes after them.", "values": {"electronic_permittivity": 5.56, "refractive_index": 2.36, "principal_refractive_indices": [2.324, 2.36, 2.39], "birefringence": 0.066, "reflectance_below_the_gap": 0.164, "electronic_polarisability_Å3_per_formula_unit": 17.4, "electronic_permittivity_tensor": [[5.59, 0, -0.05], [0, 5.4, 0], [-0.05, 0, 5.69]], "born_charges_e": [{"site": "Ba1", "mean": 2.55, "tensor": [[2.32, -0.01, -0.08], [-0.04, 2.45, -0.3], [0.09, -0.24, 2.88]]}, {"site": "Ba2", "mean": 2.79, "tensor": [[2.68, -0.07, 0.08], [-0.15, 3.03, 0.25], [-0.01, -0.03, 2.68]]}, {"site": "Nb", "mean": 3.76, "tensor": [[4.13, -0.09, -0.09], [0.19, 3.3, 0.5], [-0.14, -0.13, 3.85]]}, {"site": "N1", "mean": -3.15, "tensor": [[-5.13, 0, 2.19], [0, -1.2, 0], [2.14, 0, -3.13]]}, {"site": "N2", "mean": -2.99, "tensor": [[-4.19, 0, -1.9], [0, -1.7, 0], [-1.57, 0, -3.08]]}, {"site": "N3", "mean": -2.96, "tensor": [[-2.32, -0.55, 0.06], [-0.41, -4.17, 0.65], [0.01, 0.8, -2.39]]}, {"site": "N4", "mean": -3.07, "tensor": [[-2.15, 0.13, -0.12], [0.21, -3.15, 1.15], [-0.23, 1.16, -3.92]]}]}, "structure": {"cell": {"a": 6.174, "b": 11.815, "c": 13.278, "beta": 91.49}, "sites": [["Ba", "8f", 0.2426, 0.1138, 0.4237], ["Ba", "8f", 0.2464, 0.1986, 0.8569], ["Nb", "8f", 0.2386, 0.498, 0.3338], ["N", "4e", 0, 0.0063, 0.25], ["N", "4e", 0, 0.567, 0.25], ["N", "8f", 0.1852, 0.3435, 0.3707], ["N", "8f", 0.223, 0.0895, 0.0495]], "relaxed_in": "r²SCAN", "starting_structure": "a calculated one from the Materials Project"}, "ground_state": {"method": "r²SCAN", "program": "dft", "energy_above_hull_meV_per_atom": 0, "magnetic_order": "none"}, "notes_on_the_results": {"notes": ["The field's k-mesh was a little too coarse. So HSE06's response is corrected by two thirds of the change that r²SCAN shows from that mesh to a converged one, since HSE06's electronic permittivity changed by about that share in our tests. Uncorrected, the mean electronic permittivity is 5.50."]}, "run_times": {"this_property": ["HSE06 single point (24 atoms, 12 k-points): 24 s on 16 vCPUs (AMD EPYC).", "HSE06 DFPT permittivity and Born charges with their ground state (24 atoms, 12 k-points): 17 min on 32 vCPUs (AMD EPYC).", "r²SCAN DFPT permittivity and Born charges with their ground state (24 atoms, 12 k-points): 1.9 min on 16 vCPUs (AMD EPYC).", "r²SCAN DFPT permittivity and Born charges with their ground state (24 atoms, 30 k-points, further k-points of its own for the field's response): 32 s on 16 vCPUs (AMD EPYC).", "Together these used 9.8 vCPU-hours."]}}